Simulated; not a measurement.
{"formula": "Ti4CrGa3", "space_group": "I4/mmm", "property": "magnetic ground state among collinear orders", "method": {"name": "r²SCAN", "program": "dft", "known_error": "On metals of V to Ni other than oxides and halides in our tests, it told rightly whether a magnet has a net moment or is an antiferromagnet in 82 of 96, made strong magnets' net moments 14% too large on average, and gave moments to 13 of 22 that have no magnetic order. Its competing phases and elements may have used any of our builds. Put on one zero, their energies agreed within 0.13 meV per atom in nine of ten, but about one magnetic run in fifty ended in another state."}, "notes": ["r²SCAN puts the magnetic metals Cr, Fe and Co too low in energy beside many of their compounds, so one that has been made can seem unstable, most of all where that element is among its competing phases."], "values": {"magnetic_order": "none", "kind_of_order_is_decided_in_this_method": true, "net_moment_μB_per_formula_unit": 0.0}, "structure": {"cell": {"a": 4.344, "c": 12.722}, "sites": [["Ti", "8g", 0, 0.5, 0.1204], ["Cr", "2a", 0, 0, 0], ["Ga", "2b", 0, 0, 0.5], ["Ga", "4e", 0, 0, 0.2428]], "relaxed_in": "r²SCAN", "starting_structure": "a calculated one from the Alexandria database"}, "ground_state": {"method": "r²SCAN", "program": "dft", "energy_above_hull_meV_per_atom": 86}, "notes_on_the_results": {"notes": ["No lower state came from starting with parallel or opposed spins."]}}